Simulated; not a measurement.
{"formula": "Ca6Bi3P", "space_group": "C2/m", "property": "electric field gradients and quadrupole couplings", "method": {"name": "r²SCAN+rVV10", "program": "dft", "known_error": "In our tests on 74 crystals, 83 quadrupole couplings of various elements lay typically 10% from the measured ones, and within 25% four times in five, though small ones can be far off."}, "notes": ["The gradients are for atoms at rest. Vzz is the tensor's principal value of largest size. A coupling is the size of eQVzz/h, for the isotope's tabulated quadrupole moment Q (Stone, IAEA, INDC(NDS)-0833, 2021, and for Bi arXiv:2503.19488). A site's number counts its element's sites in the structure's order. The gradients are calculated with harder PAW data than usual, which can change the gradients at elements other than Bi by about a tenth.", "Spin–orbit coupling is left out, which can move the gradients at and beside Bi. In our tests it moved some heavy elements' by next to nothing, and Bi's in Bi₂Se₃ by over half.", "The remaining notes are on the crystal's structure and ground state.", "Without spin–orbit coupling, the gap in r²SCAN+rVV10 of a compound of Pb, Bi or Po can be far wider than the real one, as it is in PbTe and Bi₂Te₃.", "With spin–orbit coupling a gap in r²SCAN+rVV10 is usually too narrow, so it needn't be nearer the real one than the gap without."], "caution": "Some of these results are doubtful; see the notes after them.", "structure": {"cell": {"a": 13.547, "b": 7.699, "c": 7.938, "beta": 123.04}, "sites": [["Ca", "4i", 0.2648, 0, 0.1439], ["Ca", "8j", 0.0772, 0.2543, 0.3416], ["Bi", "2a", 0, 0, 0], ["Bi", "4i", 0.2449, 0, 0.7258], ["P", "2d", 0, 0.5, 0.5]], "relaxed_in": "r²SCAN+rVV10", "starting_structure": "a calculated one from the Alexandria database"}, "values": {"sites": {"Ca1": {"Vzz_1e21_V_per_m2": -3.89, "asymmetry": 0.89, "isotope": "43Ca", "quadrupole_coupling_size_MHz": 3.83, "highest_NQR_line_MHz": 0.752}, "Ca2": {"Vzz_1e21_V_per_m2": -4.31, "asymmetry": 0.23, "isotope": "43Ca", "quadrupole_coupling_size_MHz": 4.25, "highest_NQR_line_MHz": 0.906}, "Bi1": {"Vzz_1e21_V_per_m2": 12.5, "asymmetry": 0.21, "Vzz_axis": "towards a neighbouring Ca", "isotope": "209Bi", "quadrupole_coupling_size_MHz": 128, "highest_NQR_line_MHz": 21.2}, "Bi2": {"Vzz_1e21_V_per_m2": 14.0, "asymmetry": 0.47, "Vzz_axis": "along b", "isotope": "209Bi", "quadrupole_coupling_size_MHz": 143, "highest_NQR_line_MHz": 23.3}, "P": {"Vzz_1e21_V_per_m2": 2.06, "asymmetry": 0.03}}}, "ground_state": {"method": "r²SCAN+rVV10", "program": "dft", "energy_above_hull_meV_per_atom": 111, "magnetic_order": "none"}, "notes_on_the_results": {"notes": ["By Löwdin's projections, Bi1's p orbital along the axis of Vzz holds 1.44 electrons, and the two across it 1.46 each on average; Bi2's p orbital along the axis of Vzz holds 1.41 electrons, and the two across it 1.44 each on average. These counts move charge from anions to cations, so they compare only between sites with like neighbours, and to about 0.03 electron. In our tests an imbalance of under 0.2 electron followed the gradient poorly.", "Where the asymmetry is near 1, Vzz's sign and axis say little."]}, "run_times": {"this_property": ["r²SCAN+rVV10 single point with electric field gradients (10 atoms, 120 k-points, 800 eV cutoff): 21 s on 16 vCPUs (AMD EPYC).", "r²SCAN+rVV10 single point (10 atoms, 120 k-points): 12 s on 16 vCPUs (AMD EPYC).", "Together these used 8.8 vCPU-minutes."]}}